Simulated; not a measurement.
{"formula": "AgZnAsO4", "space_group": "I-4", "property": "Pockels effect", "method": {"name": "r²SCAN perturbation theory for χ⁽²⁾, the Raman tensors, the Born charges and the vibrations at Γ, in a clamped cell at 0 K and at low optical frequency", "program": "The DFT code, with our own scripts for combining those by Veithen, Gonze and Ghosez's formula", "known_error": "In our tests on three crystals whose gaps in r²SCAN are under 1.5 eV, CdSe's r was 0.9 times the measured one, GaAs's 1.4 times, and CuCl's had the wrong sign."}, "notes": ["r is in Voigt's notation, with x, y and z along a, b and c. Symmetry gives the entries that aren't listed, and all change sign in the inverted crystal.", "Each largest value is over all polarisations of the light and directions of the field. The field's sense, which isn't given, is the one that makes r positive, and its parts' signs follow that.", "A field E changes the refractive index n by −n³rE/2.", "r²SCAN can make the gap of an oxide of Zn far too narrow and the electrons' response too large, as in our tests it made ZnO's d₃₃ three times what Zu et al. (arXiv:2304.14532) measured.", "The remaining notes are on the crystal's structure and ground state.", "r²SCAN puts Cu's and Ag's filled d levels too high, so such a compound's gap is typically 0.8 to 1.5 eV too narrow, and can close."], "structure": {"cell": {"a": 5.048, "c": 8.002}, "sites": [["Ag", "2a", 0, 0, 0], ["Zn", "2c", 0, 0.5, 0.25], ["As", "2b", 0, 0, 0.5], ["O", "8g", 0.1661, 0.2216, 0.3805]], "relaxed_in": "r²SCAN", "starting_structure": "a calculated one from the Alexandria database"}, "values": {"largest_r_pm_per_V": 1.83, "largest_n3r_pm_per_V": 12.1, "largest_n3r_over_the_permittivity_along_the_field_pm_per_V": 1.36, "of_the_largest_r": {"light_polarised": "at θ = 90° from z and φ = 38° from x", "field": "along c", "electrons_part_pm_per_V": -0.82, "ions_part_pm_per_V": 2.64, "clamped_permittivity_along_the_field": 8.89, "vibrations_that_give_most": [{"frequency_cm-1": 54, "part_pm_per_V": 1.54, "kinetic_energy": "65% on Ag, 16% on As and 10% on O"}, {"frequency_cm-1": 360, "part_pm_per_V": 0.88, "kinetic_energy": "65% on O and 32% on As"}, {"frequency_cm-1": 784, "part_pm_per_V": -0.55, "kinetic_energy": "82% on O and 18% on As"}]}, "r_pm_per_V": {"r63": 1.77, "r13": 0.44, "r51": -0.25, "r41": -0.23}, "electrons_parts_pm_per_V": {"r63": -0.73, "r13": -0.46, "r51": -0.5, "r41": -0.78}, "ions_parts_pm_per_V": {"r63": 2.5, "r13": 0.9, "r51": 0.25, "r41": 0.55}, "refractive_indices_for_light_polarised": {"across c": 1.878, "along c": 1.814}}, "ground_state": {"method": "r²SCAN", "program": "dft", "energy_above_hull_meV_per_atom": 19, "magnetic_order": "none"}, "notes_on_the_results": {"notes": ["The electrons' response keeps r²SCAN's own gap, which is about 1.5 eV on its k-mesh, though a mesh can miss the band edges. The cell is clamped, as above its acoustic resonances, so the part that a piezoelectric strain adds is left out.", "The product n³r is largest for about the same light and field as r.", "The ratio of n³r to the clamped permittivity along the field is largest for about the same light and field as r."]}, "run_times": {"this_property": ["r²SCAN DFPT Raman tensors and χ⁽²⁾ with their ground state (7 atoms, 5×5×5 k-mesh, further k-points of its own for the field's response): 59 s on 16 vCPUs (AMD EPYC).", "r²SCAN DFPT Γ-point phonons, permittivity and Born charges with their ground state (7 atoms, 144 k-points, further k-points of its own for the field's response): 30 s on 16 vCPUs (AMD EPYC).", "Together these used 24 vCPU-minutes."]}}